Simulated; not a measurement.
{"formula": "VS2", "space_group": "P6_3/mmc", "property": "magnetocrystalline anisotropy and orbital moments", "method": {"name": "r²SCAN with spin–orbit coupling, by second variation with a local stand-in for r²SCAN's exchange–correlation kernel in the spins' response", "program": "dft", "known_error": "Our tests hardly cover such a crystal, and so don't give its error."}, "notes": ["Orbital moments are means over a site's atoms, within atomic spheres, in second variation, and positive where parallel to the atom's spin.", "The finest k-mesh has 1,944 points, with 69 empty bands and a smearing of 0.05 eV.", "The anisotropy is for 0 K, and includes the dipolar energy. We haven't tested the orbital moments against measurements.", "The remaining notes are on the crystal's structure and ground state.", "r²SCAN+rVV10 can choose the wrong magnetic order, or give one to a crystal that really has none."], "caution": "Some of these results are doubtful; see the notes after them.", "structure": {"cell": {"a": 3.174, "c": 12.196}, "sites": [["V", "2c", "1/3", "2/3", 0.25], ["S", "4f", "1/3", "2/3", 0.6286]], "relaxed_in": "r²SCAN+rVV10", "starting_structure": "a calculated one from the Alexandria database"}, "values": {"anisotropy_constant_MJ_per_m3": -0.4, "anisotropy_energy_meV_per_magnetic_atom": -0.13, "easy_plane_at_right_angles_to": "c", "direction_is_clear_of_the_known_error": null, "orbital_moments_μB": {"spins along c": {"V": -0.008}, "spins along a": {"V": -0.004}}}, "ground_state": {"method": "r²SCAN+rVV10", "program": "dft", "energy_above_hull_meV_per_atom": 14, "magnetic_order": "antiferromagnetic"}, "notes_on_the_results": {"notes": ["In the calculated order, spins are parallel out to 6.35 Å, and opposed in all of the V–V pairs at 6.37 Å and in all at 7.11 Å. The real crystal's pattern can be another.", "These values may be far off, even in sign, since it is an insulator whose V has 0 of one spin's d orbitals, and none of the other's, over 80% full.", "Spin–orbit coupling is added to the collinear state by second variation. In r²SCAN the spin moments within atomic spheres are V ±0.92, S ±0.06 μB. Without spin–orbit coupling, and on a rough k-mesh, the gap is about 0.2 eV.", "The spins come out lying in the plane at right angles to c. Along c they cost 0.131 meV per magnetic atom more, so K = −0.396 MJ/m³, to within about 0.048 from the k-points and their smearing. In our tests on insulators semilocal functionals have missed by as much as this K, so which direction is easiest is in some doubt.", "In meV per magnetic atom, the energy along a less that along c is made of −0.118 from spin–orbit coupling in second variation and −0.013 from the dipolar fields of every atom's moment, an anion's too (without a sample's shape). Half the change in each element's spin–orbit energy is V −0.095, S −0.022. That splits what two elements cause together equally between them, and would add up to the first part if second order were exact.", "The DFT code's own check of how the spins respond is poor here, so second variation may be far off a self-consistent result.", "The remaining notes are on the crystal's structure and ground state.", "Calculated moments can open a gap as narrow as this crystal's in one that is really a metal, as r²SCAN's do in TaSe₂, though a real gap may also be wider."]}, "run_times": {"this_property": ["r²SCAN single point with force-theorem magnetic anisotropy, 2 runs (6 atoms, 243 k-points, spin-polarised): 31 s and 72 s (1,944-point k-mesh for the non-self-consistent bands) on 4 vCPUs (AMD EPYC).", "pymatgen, Ewald sums of magnetic dipoles: 1 s on 4 vCPUs (AMD EPYC).", "Together these used 6.9 vCPU-minutes."]}}